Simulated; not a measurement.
{"formula": "Mg6ZrS8", "space_group": "Fm-3m", "property": "Bader charges", "method": {"name": "r²SCAN, with Bader's analysis of the density", "program": "our DFT code", "known_error": "In our tests on over 100 crystals, our DFT code's and VASP's mean charges of an element differed by 0.01 e in the median, and by about 0.3 e at most, in perchlorates, where our DFT code's match a calculation with all the electrons."}, "notes": ["Sites are numbered by element in the order of the structure's list, and are given only where an element's atoms differ by 0.05 e or more.", "A Bader charge is not an oxidation state: in a salt it's usually smaller, and in an alloy it also counts how the atoms share the space.", "Our own script averages the atoms' charges, and gives any maximum of the density on a bond between two like atoms of a non-metal or metalloid to those atoms.", "The remaining notes are on the crystal's structure and ground state.", "The gap in r²SCAN is typically 20 to 30% too narrow, by our tests."], "structure": {"cell": {"a": 10.441}, "sites": [["Mg", "24d", 0, 0.25, 0.25], ["Zr", "4a", 0, 0, 0], ["S", "8c", 0.25, 0.25, 0.25], ["S", "24e", 0.2457, 0, 0]], "relaxed_in": "r²SCAN", "starting_structure": "a calculated one, made by putting other elements into a structure from the Materials Project or the Crystallography Open Database and relaxing it with the learned potential PET-OMat"}, "values": {"mean_charges_e": {"Mg": 1.71, "Zr": 2.24, "S": -1.57}, "charges_of_unlike_sites_e": {"S1": -1.71, "S2": -1.52}, "mean_basin_volumes_Å3": {"Mg": 5.7, "Zr": 11.9, "S": 29.8}}, "ground_state": {"method": "r²SCAN", "program": "our DFT code", "energy_above_hull_meV_per_atom": 17, "magnetic_order": "none"}, "run_times": {"this_property": ["Our DFT code, r²SCAN single point with Bader charges (15 atoms, 5×5×5 k-mesh): 8 s on 4 vCPUs (AMD EPYC)."]}}